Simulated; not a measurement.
{"formula": "ScNi2B2C", "space_group": "I4/mmm", "property": "optical response and colour of a metal", "method": {"name": "r²SCAN", "program": "dft", "known_error": "In our tests on 21 metals, its reflectance near 633 nm missed the measured one by 4 percentage points in the median, but by 19 to 28 in copper, TiN and AuAl₂, and in an earlier test by 38 in VN."}, "notes": ["The spectrum is that of independent particles, without local fields or spin–orbit coupling. The free electrons' damping isn't calculated, but taken as 0.1 eV. The transitions between bands are smeared by 0.1 eV, and their lifetimes, which would smooth peaks and dips, are left out.", "A reflectance is a flat surface's at normal incidence, and the colour is that of its mirror reflection in daylight. They and ε are means over polarisations. The film is free-standing and has that mean ε, and the sunlight is AM1.5G. The sphere is far smaller than the wavelength, and a value for a range is a mean over photon energy.", "The lowest plasmon is taken as the first energy at which ε₁ rises through zero with an ε₂ under 2, or under 5 if that zero is sharp. The strongest peak of energy loss can lie far higher. Over 8 eV ε₁ often grazes zero, so the plasmon can be many eV wide, and another zero could have counted. Its energy hasn't been tested against measurement."], "structure": {"cell": {"a": 3.363, "c": 10.609}, "sites": [["Sc", "2a", 0, 0, 0], ["Ni", "4d", 0, 0.5, 0.25], ["B", "4e", 0, 0, 0.3605], ["C", "2b", 0, 0, 0.5]], "relaxed_in": "r²SCAN", "starting_structure": "a calculated one, made by putting other elements into a structure from the Materials Project or the Crystallography Open Database and relaxing it with the learned potential PET-OMat"}, "values": {"unscreened_plasma_energy_of_free_electrons_eV": 4.55, "polarisation_of_plasmon_and_onset": "none, as they are those of the mean ε", "lowest_plasmon_eV": 14.83, "interband_onset_eV": null, "reflectance_percent": {"450 nm": 46, "550 nm": 49, "633 nm": 53, "650 nm": 54}, "permittivity_at_633_nm": {"ε1": 1.4, "ε2": 18}, "interband_ε2": {"0.5 eV": 16, "0.75 eV": 14, "1 eV": 19, "1.25 eV": 23, "1.5 eV": 23, "2 eV": 17, "3 eV": 12, "5 eV": 8.1}, "colour_CIELAB": {"L*": 76, "a*": 3, "b*": 4, "C*": 4}, "sunlight_absorbed_by_an_opaque_piece_percent": 46, "daylight_through_a_10_nm_film_percent": 27, "width_of_hyperbolic_range_eV": 0.0, "absorption_of_a_small_sphere_in_water_um2_per_um3": {"400 to 700 nm": 17, "700 to 1350 nm": 5.4}, "mean_interband_ε2_from_800_to_2500_nm": 19}, "ground_state": {"method": "r²SCAN", "program": "dft", "energy_above_hull_meV_per_atom": 0, "magnetic_order": "none"}, "notes_on_the_results": {"notes": ["The DFT code found the electrons' ground state again for the spectrum, with its own PAW datasets, at the structure that an earlier build had relaxed. The spectrum's ε₁ includes, at each photon energy, the part from the empty bands above those that are summed, and from the atoms' cores where their datasets allow that.", "The mean ε₁ first rises through zero at 0.90 eV, but with an ε₂ of 19 that is too damped to count as a plasmon. The lowest zero that is sharp, or has little loss, is the plasmon at 14.83 eV.", "Up to 8 eV, the mean ε₂ of the transitions between bands has a local peak of 23 at 1.3 eV. It is already over 1 at 0.3 eV, the lowest energy that is looked at, so no onset is given. A clear window, in which it stays under 1 just above the plasmon, is looked for only where the plasmon lies under 5 eV.", "At 633 nm, by axis, ε is −3.4 + 14i across c and 11 + 25i along c.", "The absorption of a small sphere of it in water has no strong, clear peak between 0.5 and 5 eV, but rises to 62 μm² per μm³ by 5 eV. The sphere's plasmon needs ε₁ near −3.5 and a small ε₂.", "From 2.58 eV to 4.45 eV, ε₁ is negative for one polarisation and positive for another, and that is the widest of several such stretches. But to count as hyperbolic it has to be larger in size than ε₂ in both, and no such range is 0.05 eV wide. Within that stretch it comes nearest at 3.62 eV, where ε is 2.9 + 8.9i across c and −2.6 + 8.1i along c."]}, "run_times": {"this_property": ["r²SCAN single point with independent-particle optics (6 atoms, 972 k-points, 38 empty bands, k·p interpolation between 486 of the k-points): 51 s on 16 vCPUs (Intel Xeon)."]}}